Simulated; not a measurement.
{"material": "HfO2 with Al on 12.5% of the cation sites and Ta on 12.5% of the cation sites, stress-free", "series": ["Fluorite oxides with 4 Al on cation sites and 4 Ta on cation sites, in a cell of 32 formula units, stress-free: the host changes", "HfO2 with n Al on cation sites and n Ta on cation sites, in a cell of 32 formula units, stress-free: the number n changes", "HfO2 with 4 X on cation sites and 4 Ta on cation sites, in a cell of 32 formula units, stress-free: the element X changes"], "method": "Plane-wave PAW DFT in our DFT code, with static nuclei, in a neutral periodic cell of 32 formula units, Hf24Al4Ta4O64. Structures were searched with the learned potential PET-MAD, which also proposed the steps, and relaxed on r²SCAN+rVV10's forces at the k-point (¼, ¼, ¼). Values in r²SCAN, PBEsol and LDA are each relaxed again in that functional, on its own lattice, and HSE06's are single points on the r²SCAN+rVV10 structures. Energies, gaps and charges are taken on four k-points that include Γ, after a search for lower electronic states, which also tries spin in the main method, and in the others if the gap is narrow. A gap is between the last filled and the first empty level there, a defect's included. The smooth cutoff is centred at 570 eV, or 510 eV in HSE06. The cell's edges are free and its angles held, but for the monoclinic phase's own. The polar phase's long axis is a, its polar and spacer layers alternate along b, and its polar axis is c. Space groups are those of the pure oxides. Each phase was tested for a plateau by relaxing its atoms further, towards 0.001 eV/Å, and then its cell if they moved, and any fall of over 0.5 meV per formula unit was kept. The cations are in one fixed quasi-random arrangement. Coordinations are Hoppe's effective ones, with their weighted bond lengths. The search for the tetragonal phase leans against forms in which Hf and Zr lose their eighth bond, and of two searches for a sevenfold phase, one that keeps it whole is preferred to one that half collapses. Two cells' levels are lined up by the mean electrostatic potential at their O atoms. There is no vibrational, surface or interface energy.", "known_errors": ["The checks against measurements give mean differences, for r²SCAN+rVV10 unless another method is named. Our marks were set beforehand. A value's is in brackets, and changes between compositions or stresses have to be within 50% of their size, with 80% going the right way.", "The polar phase's lattice constants, against measured ones of HfO2 with Ce, Y or Zr and of ZrO2: 0.6% off on 16 values (mark 1%). This met our marks.", "The HSE06 gap, against a film of Hf0.5Zr0.5O2: 6% too high on 1 value (mark 10%). This met our marks.", "The tetragonal phase's energy over the monoclinic's at 0 K, against the heats of that change in hot HfO2 and ZrO2: 28% too high on 2 values (mark 30%); the change is 98% off. This missed our marks.", "Whether the dopants with which one lab found a high remanent polarisation (Y, La, Sr, Ba, Nd, Sm and Er) favour polar over monoclinic HfO2, at 6.25%, more than those with a low one (Al, Ga, In, Mg, Co and Ni): 42 of 42 pairs go the right way. This met our marks. The order within either group wasn't tested.", "Which way HfO2's phases move with more Y, Sr, Ba, Mg or Ce, against experiment: 5 of 6 go the right way. This met our marks. The wrong one is Mg's.", "Other dopants weren't checked, nor the effects of vacancies or strain.", "VASP's r²SCAN+rVV10 differs by 6% on 23 energies (of 36 meV per formula unit on average).", "In undoped crystals, on 33 energies (of 47 meV per formula unit on average), the differences from the RPA are 6% for r²SCAN+rVV10, 33% for r²SCAN, 13% for PBEsol, 35% for LDA and 50% for HSE06.", "A doped cell's stress-free phases are searched twice, the second time harder. So a lower form may remain.", "Another quasi-random arrangement of the dopants changed 84 energies between phases by 24% on average, and 28 meV per formula unit at most."], "doubts": ["Some of these results are doubtful; see the notes after them."], "energy_over_the_polar_phase_meV_per_formula_unit": {"monoclinic (P2₁/c)": {"r²SCAN+rVV10": -56.0, "PBEsol": -69.3, "LDA": -62.7, "HSE06": -71.1, "methods_agree_on_the_sign": "yes among these, but the polar phase isn't kept in r²SCAN"}, "antipolar orthorhombic (Pbca)": {"r²SCAN+rVV10": 16.5, "PBEsol": 14.3, "LDA": 8.2, "HSE06": 34.8, "methods_agree_on_the_sign": "yes among these, but the polar phase isn't kept in r²SCAN"}, "tetragonal (P4₂/nmc)": {"r²SCAN+rVV10": 2.3, "PBEsol": -0.5, "LDA": 2.9, "HSE06": -1.9, "methods_agree_on_the_sign": "too close to tell among these, but the polar phase isn't kept in r²SCAN"}, "non-polar orthorhombic (Pbcn)": {"r²SCAN+rVV10": -11.9, "PBEsol": -8.3, "LDA": 39.2, "HSE06": -57.4, "methods_agree_on_the_sign": "no among these, but the polar phase isn't kept in r²SCAN"}}, "lowest_of_these": {"r²SCAN+rVV10": "monoclinic", "PBEsol": "monoclinic", "LDA": "monoclinic", "HSE06": "monoclinic"}, "r²SCAN+rVV10_over_the_polar_phase_in_two_other_quasi_random_arrangements_searched_once_meV_per_formula_unit": [{"monoclinic": -37.8, "antipolar": 23.5, "tetragonal": -7.5, "Pbcn": -12.5}, {"monoclinic": -40.3, "antipolar": 35.0, "Pbcn": -9.3}], "changes": {"from": "HfO2, stress-free", "the monoclinic (P2₁/c) phase's energy over the polar phase's, in meV per formula unit": {"r²SCAN+rVV10": -11.8, "PBEsol": -8.5, "LDA": -13.1, "HSE06": -1.8, "methods_agree_on_the_sign": "too close to tell among these, but the polar phase isn't kept in r²SCAN"}, "the antipolar orthorhombic (Pbca) phase's energy over the polar phase's, in meV per formula unit": {"r²SCAN+rVV10": 36.3, "PBEsol": 31.0, "LDA": 26.8, "HSE06": 48.2, "methods_agree_on_the_sign": "yes among these, but the polar phase isn't kept in r²SCAN"}, "the tetragonal (P4₂/nmc) phase's energy over the polar phase's, in meV per formula unit": {"r²SCAN+rVV10": -79.0, "PBEsol": -75.8, "LDA": -65.4, "HSE06": -79.1, "methods_agree_on_the_sign": "yes among these, but the polar phase isn't kept in r²SCAN"}, "the non-polar orthorhombic (Pbcn) phase's energy over the polar phase's, in meV per formula unit": {"r²SCAN+rVV10": -77.8, "PBEsol": -70.9, "LDA": -83.8, "HSE06": -53.3, "methods_agree_on_the_sign": "yes among these, but the polar phase isn't kept in r²SCAN"}, "the polar phase's gap, in eV": {"r²SCAN+rVV10": -0.83, "PBEsol": -0.73, "LDA": -0.81, "HSE06": -0.83, "methods_agree_on_the_sign": "yes among these, but the polar phase isn't kept in r²SCAN"}, "the polar phase's last filled and first empty levels, in eV": {"HSE06": [0.23, -0.61]}}, "phases": {"polar orthorhombic (Pca2₁)": {"search": "PET-MAD relaxed 27 starts, of which 0 kept this phase, and r²SCAN+rVV10 refined 2.", "r²SCAN+rVV10": {"a_b_c_A": [5.274, 4.938, 5.009], "volume_per_cation_site_A3": 32.62, "by_element": {"Al": {"coordination": 5.4, "bond_A": 1.931, "bader_charge_e": 2.6}, "Hf": {"coordination": 6.4, "bond_A": 2.11, "bader_charge_e": 2.73}, "Ta": {"coordination": 6.1, "bond_A": 2.016, "bader_charge_e": 3.03}, "O": {"coordination": 3.1, "bond_A": 2.073, "bader_charge_e": -1.38}}, "mean_anion_shifts_from_fluorite_A": {"tetragonal_along_a": 0.411, "polar_along_c": 0.212, "antipolar_along_c": 0.281}, "rms_shift_from_the_pure_phase_A": 0.19}, "PBEsol": {"a_b_c_A": [5.264, 4.942, 5.006]}, "LDA": {"a_b_c_A": [5.18, 4.904, 4.953]}, "gap_eV": {"r²SCAN+rVV10": 4.15, "PBEsol": 3.65, "LDA": 3.56, "HSE06": 5.31}}, "monoclinic (P2₁/c)": {"search": "PET-MAD relaxed 51 starts, of which 51 kept this phase, and r²SCAN+rVV10 refined 2.", "r²SCAN+rVV10": {"a_b_c_A": [5.27, 5.037, 5.065], "angles_deg": [90.0, 90.0, 98.4], "volume_per_cation_site_A3": 33.26, "by_element": {"Al": {"coordination": 5.2, "bond_A": 1.928, "bader_charge_e": 2.6}, "Hf": {"coordination": 6.6, "bond_A": 2.113, "bader_charge_e": 2.72}, "Ta": {"coordination": 6.4, "bond_A": 2.03, "bader_charge_e": 3.03}, "O": {"coordination": 3.2, "bond_A": 2.081, "bader_charge_e": -1.37}}}, "r²SCAN": {"a_b_c_A": [5.292, 5.054, 5.07], "angles_deg": [90.0, 90.0, 98.5]}, "PBEsol": {"a_b_c_A": [5.263, 5.038, 5.074], "angles_deg": [90.0, 90.0, 98.7]}, "LDA": {"a_b_c_A": [5.208, 4.992, 5.04], "angles_deg": [90.0, 90.0, 98.7]}, "gap_eV": {"r²SCAN+rVV10": 3.89, "r²SCAN": 3.93, "PBEsol": 3.37, "LDA": 3.32, "HSE06": 5.01}, "last_filled_and_first_empty_levels'_shifts_from_the_polar_phase_eV": {"HSE06": [0.03, -0.27]}}, "antipolar orthorhombic (Pbca)": {"search": "PET-MAD relaxed 51 starts, of which 51 kept this phase, and r²SCAN+rVV10 refined 7.", "r²SCAN+rVV10": {"a_b_c_A": [5.158, 4.93, 5.003], "volume_per_cation_site_A3": 31.81, "by_element": {"Al": {"coordination": 5.2, "bond_A": 1.95, "bader_charge_e": 2.6}, "Hf": {"coordination": 6.8, "bond_A": 2.126, "bader_charge_e": 2.73}, "Ta": {"coordination": 6.7, "bond_A": 2.044, "bader_charge_e": 3.04}, "O": {"coordination": 3.3, "bond_A": 2.091, "bader_charge_e": -1.38}}}, "r²SCAN": {"a_b_c_A": [5.169, 4.945, 5.02]}, "PBEsol": {"a_b_c_A": [5.16, 4.929, 5.002]}, "LDA": {"a_b_c_A": [5.118, 4.888, 4.956]}, "gap_eV": {"r²SCAN+rVV10": 3.95, "r²SCAN": 3.93, "PBEsol": 3.48, "LDA": 3.48, "HSE06": 5.09}, "last_filled_and_first_empty_levels'_shifts_from_the_polar_phase_eV": {"HSE06": [-0.05, -0.26]}}, "tetragonal (P4₂/nmc)": {"search": "PET-MAD relaxed 51 starts, of which 6 kept this phase, and r²SCAN+rVV10 refined 4.", "r²SCAN+rVV10": {"a_b_c_A": [5.216, 4.996, 5.031], "volume_per_cation_site_A3": 32.77, "by_element": {"Al": {"coordination": 4.5, "bond_A": 1.856, "bader_charge_e": 2.59}, "Hf": {"coordination": 6.3, "bond_A": 2.109, "bader_charge_e": 2.73}, "Ta": {"coordination": 6.0, "bond_A": 2.012, "bader_charge_e": 3.04}, "O": {"coordination": 2.9, "bond_A": 2.059, "bader_charge_e": -1.37}}, "rms_shift_from_the_pure_phase_A": 0.37, "share_of_Hf_and_Zr_with_eight_bonds_of_those_that_vacancies_allow": 0.29}, "r²SCAN": {"a_b_c_A": [5.241, 5.011, 5.049]}, "PBEsol": {"a_b_c_A": [5.211, 5.002, 5.038]}, "LDA": {"a_b_c_A": [5.149, 4.959, 4.992]}, "gap_eV": {"r²SCAN+rVV10": 4.12, "r²SCAN": 4.12, "PBEsol": 3.61, "LDA": 3.62, "HSE06": 5.26}, "last_filled_and_first_empty_levels'_shifts_from_the_polar_phase_eV": {"HSE06": [-0.22, -0.27]}}, "non-polar orthorhombic (Pbcn)": {"search": "PET-MAD relaxed 51 starts, of which 51 kept this phase, and r²SCAN+rVV10 refined 2.", "r²SCAN+rVV10": {"a_b_c_A": [5.646, 4.826, 5.12], "volume_per_cation_site_A3": 34.88, "by_element": {"Al": {"coordination": 5.6, "bond_A": 1.948, "bader_charge_e": 2.6}, "Hf": {"coordination": 5.8, "bond_A": 2.072, "bader_charge_e": 2.73}, "Ta": {"coordination": 5.7, "bond_A": 1.983, "bader_charge_e": 3.04}, "O": {"coordination": 2.8, "bond_A": 2.042, "bader_charge_e": -1.38}}}, "r²SCAN": {"a_b_c_A": [5.673, 4.832, 5.137]}, "PBEsol": {"a_b_c_A": [5.65, 4.831, 5.12]}, "LDA": {"a_b_c_A": [5.576, 4.808, 5.067]}, "gap_eV": {"r²SCAN+rVV10": 4.27, "r²SCAN": 4.28, "PBEsol": 3.76, "LDA": 3.76, "HSE06": 5.4}, "last_filled_and_first_empty_levels'_shifts_from_the_polar_phase_eV": {"HSE06": [-0.22, -0.12]}}}, "r²SCAN+rVV10_structure_of_the_polar_phase": {"cell_A": [[10.548, 0.0, 0.0], [0.0, 9.877, 0.0], [0.0, 0.0, 10.019]], "fractional_positions": {"Al": "0.0364 0.0030 0.0083; 0.4688 0.2568 0.2759; 0.5279 0.4943 0.5149; 0.8067 0.7742 0.9987", "Hf": "0.0150 0.0101 0.4934; 0.9878 0.2363 0.2424; 0.9829 0.2363 0.7494; 0.0173 0.5073 0.0027; 0.0086 0.5063 0.4971; 0.9834 0.7490 0.2411; 0.9782 0.7504 0.7493; 0.2427 0.0119 0.2475; 0.2291 0.0093 0.7516; 0.2731 0.2405 0.0030; 0.2677 0.2502 0.5015; 0.2267 0.5055 0.7485; 0.2669 0.7448 0.9927; 0.2602 0.7442 0.5001; 0.5166 0.0038 0.0079; 0.5130 0.0155 0.4897; 0.4844 0.2393 0.7475; 0.5154 0.5034 0.0034; 0.4818 0.7365 0.2519; 0.7326 0.0048 0.2448; 0.7282 0.9974 0.7562; 0.7688 0.2385 0.9936; 0.7630 0.2373 0.4946; 0.7610 0.7401 0.4928", "Ta": "0.2316 0.5106 0.2497; 0.4810 0.7345 0.7414; 0.7125 0.4954 0.2563; 0.7307 0.5126 0.7521", "O": "0.1475 0.1447 0.1251; 0.1149 0.1480 0.3726; 0.1360 0.1460 0.6239; 0.1016 0.1334 0.8782; 0.0686 0.4134 0.1807; 0.1819 0.4150 0.4210; 0.0652 0.4055 0.6708; 0.1845 0.4064 0.9280; 0.1470 0.6415 0.1265; 0.1007 0.6410 0.3703; 0.1335 0.6425 0.6222; 0.1030 0.6423 0.8736; 0.0733 0.9118 0.1700; 0.1813 0.9097 0.4202; 0.0699 0.9071 0.6666; 0.1810 0.9093 0.9279; 0.4034 0.1258 0.1323; 0.3656 0.1217 0.3739; 0.3839 0.1019 0.6244; 0.3595 0.1040 0.8774; 0.3164 0.3518 0.1896; 0.4346 0.3580 0.4356; 0.3167 0.3408 0.6817; 0.4349 0.3413 0.9260; 0.3845 0.6018 0.1208; 0.3385 0.6218 0.3584; 0.4015 0.6066 0.6075; 0.3549 0.6084 0.8638; 0.3266 0.8509 0.1613; 0.4247 0.8484 0.4218; 0.3154 0.8319 0.6840; 0.4365 0.8360 0.9145; 0.6571 0.1247 0.1084; 0.6066 0.1545 0.3620; 0.6342 0.1368 0.6208; 0.6039 0.1341 0.8718; 0.5646 0.3871 0.1854; 0.6783 0.4110 0.4301; 0.5704 0.4085 0.6750; 0.6844 0.4102 0.9184; 0.6376 0.6272 0.1340; 0.5935 0.6281 0.3848; 0.6409 0.6404 0.6283; 0.5883 0.6256 0.8587; 0.5674 0.9020 0.1811; 0.6760 0.9087 0.4244; 0.5603 0.8935 0.6719; 0.6868 0.8896 0.9265; 0.9093 0.1142 0.0989; 0.8638 0.1068 0.3613; 0.8872 0.1134 0.6117; 0.8452 0.1242 0.8520; 0.8171 0.3564 0.1765; 0.9283 0.3402 0.4231; 0.8109 0.3547 0.6745; 0.9302 0.3532 0.9191; 0.8970 0.6315 0.0983; 0.8469 0.6038 0.3560; 0.8813 0.6055 0.6199; 0.8333 0.6379 0.8624; 0.8195 0.8477 0.1667; 0.9269 0.8412 0.4204; 0.8186 0.8469 0.6628; 0.9396 0.8676 0.9216"}}, "notes_on_the_results": {"doubts": ["In r²SCAN, the polar phase relaxed to a structure nearer to the Pbcn phase. It ended 0.10 Å rms from the pure Pbcn phase, with 0 atoms over 0.7 Å from its sites, and 0% of the way to the monoclinic phase.", "The cell that is listed as tetragonal is so only on average. It has distorted with the cell's own period, and only 29% of the Hf and Zr that could have eight bonds keep them. An undistorted tetragonal phase would lie higher."]}, "run_times": ["one phase's search with PET-MAD, and its r²SCAN+rVV10 relaxations in our DFT code, 20 runs (96 atoms): 176 to 2,102 s each on 8 vCPUs (AMD EPYC, Intel Xeon).", "tighter r²SCAN+rVV10 relaxations of the phases in our DFT code, 14 runs (96 atoms): 50 to 482 s each on 8 vCPUs (AMD EPYC, Intel Xeon).", "r²SCAN+rVV10 single points in our DFT code, with a search for lower electronic states and Bader charges (96 atoms): 1,341 s on 16 vCPUs (Intel Xeon).", "the phases, bands and saddle relaxed again in r²SCAN, in our DFT code, with steps from PET-MAD (96 atoms): 478 s on 8 vCPUs (AMD EPYC).", "tighter r²SCAN relaxations of the phases in our DFT code (96 atoms): 427 s on 8 vCPUs (Intel Xeon).", "r²SCAN single points in our DFT code, with a search for lower electronic states (96 atoms): 341 s on 16 vCPUs (Intel Xeon).", "the phases, bands and saddle relaxed again in PBEsol, in our DFT code, with steps from PET-MAD (96 atoms): 2,315 s on 8 vCPUs (Intel Xeon).", "tighter PBEsol relaxations of the phases in our DFT code (96 atoms): 239 s on 8 vCPUs (AMD EPYC).", "PBEsol single points in our DFT code, with a search for lower electronic states (96 atoms): 123 s on 16 vCPUs (AMD EPYC).", "the phases, bands and saddle relaxed again in LDA, in our DFT code, with steps from PET-MAD (96 atoms): 2,714 s on 8 vCPUs (Intel Xeon).", "tighter LDA relaxations of the phases in our DFT code (96 atoms): 174 s on 8 vCPUs (AMD EPYC).", "LDA single points in our DFT code, with a search for lower electronic states (96 atoms): 156 s on 16 vCPUs (AMD EPYC).", "HSE06 single points in our DFT code, with a search for lower electronic states (96 atoms): 5,039 s on 16 vCPUs (AMD EPYC 9755).", "r²SCAN+rVV10 single points in our DFT code, with a search for lower electronic states, 2 runs (96 atoms): 114 to 226 s each on 16 vCPUs (AMD EPYC).", "HSE06 single points in our DFT code, with a search for lower electronic states, 2 runs (96 atoms): 20 to 74 s each on one H100."]}